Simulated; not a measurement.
{"formula": "BaMoSbO6", "space_group": "P312", "property": "piezoelectric response", "method": {"name": "r²SCAN+U (U = 2.7 eV on Mo), from the Berry phases and stresses of strained cells, the Born charges and the vibrations at Γ, at 0 K, with those charges from Berry phases, and with the electronic permittivity in HSE06, in its magnetic order and averaged over that order's domains", "program": "dft", "known_error": "In our tests of r²SCAN on three crystals like wurtzite, d₃₃ was 2 to 20% from the measured one, and a soft crystal's coefficients, or those whose electrons' and atoms' parts largely cancel, can be much further off; none of those tests was on a magnet."}, "notes": ["Perturbation theory here doesn't take r²SCAN with spin, so the electronic permittivity, on which k² and g rest in part, is HSE06's. In our tests HSE06's electronic permittivity was 5% below the measured one in MnO, and 7 to 25% below PBEsol+U's in four oxides.", "The coefficients are the independent ones of one structural domain, in Voigt's notation, with x along a and y in the plane of a and b. e is for a held strain, and d for a free crystal. Both change sign in the inverted crystal.", "The values leave out spin–orbit coupling.", "The remaining notes are on the crystal's structure and ground state.", "The gap in r²SCAN+U may be too narrow, but a U on Mo or W can also open a gap in a crystal that is really a metal.", "r²SCAN+U can choose the wrong magnetic order, or give one to a crystal that really has none.", "A U can give moments to a compound with one d electron that really has none, as it does the metal SrVO₃, and VO₂, whose ions really pair."], "caution": "Some of these results are doubtful; see the notes after them.", "structure": {"cell": {"a": 5.363, "c": 5.655}, "sites": [["Ba", "1a", 0, 0, 0], ["Mo", "1d", "1/3", "2/3", 0.5], ["Sb", "1f", "2/3", "1/3", 0.5], ["O", "6l", 0.0018, 0.4016, 0.6978]], "relaxed_in": "r²SCAN+U (U = 2.7 eV on Mo)", "starting_structure": "a calculated one from the Alexandria database"}, "values": {"largest_longitudinal_e_C_per_m2": 0.04, "largest_longitudinal_d_pC_per_N": 0.1, "largest_shear_d_pC_per_N": 2.0, "size_of_hydrostatic_d_pC_per_N": 0.0, "largest_longitudinal_g_mV_m_per_N": 0.5, "largest_thickness_coupling_k2_percent": 0.0, "largest_shear_thickness_coupling_k2_percent": 0.0, "largest_clamped_film_e31f_C_per_m2": 0.09, "largest_harvesting_figure_GPa": 0.07, "e_C_per_m2": {"e14": 0.06, "e22": -0.04}, "d_pC_per_N": {"d14": 2.0, "d22": -0.1}, "elastic_constants_GPa": {"C11": 213, "C12": 116, "C13": 45.7, "C33": 90.4, "C44": 28.7, "C15": -15.8}}, "ground_state": {"method": "r²SCAN+U", "program": "dft", "energy_above_hull_meV_per_atom": 70, "magnetic_order": "antiferromagnetic"}, "notes_on_the_results": {"notes": ["The longitudinal e is largest in size along the lattice's [1 −1 0], at −0.04 C/m². Of that, −0.06 comes from the electrons with the atoms held, and +0.02 from the atoms' shifts.", "A plate's most nearly longitudinal thickness vibration has a coupling k² of under 0.1%, however the plate is cut. A shear thickness vibration's k² is under 0.1% in any cut.", "In a film that its substrate holds in the plane, the transverse coefficient e₃₁,f, which is the charge on its faces for a stretch in the plane, is up to 0.09 C/m² in size, with the film's normal along the lattice's [1 −1 0]. With that normal, e₃₁,f is +0.09 C/m² for a stretch along (x, y, z) = (0.42, 0.73, 0.55), against −0.03 for one across that. Of the +0.09, +0.16 comes from the electrons with the atoms held, and −0.07 from the atoms' shifts, to which the vibration at 323 cm⁻¹ (55% O and 42% Mo, by kinetic energy) gives −0.39. The harvesting figure e₃₁,f²/ε is up to 0.07 GPa, with the normal along the lattice's [1 −1 0], where the film's relative permittivity is 14.2.", "In size, the largest longitudinal d is 0.1 pC/N, along the lattice's [1 −1 0]. The largest voltage coefficient g of a plate with electrodes on its faces, which is d over the free crystal's permittivity, both along its normal, is 0.5 mV m/N, along the lattice's [1 −1 0]. The largest shear coefficient of any cut is 2.0 pC/N in size, with the field along a, and the shear in the plane normal to the field. The crystal isn't polar, so an equal pressure on all sides gives no polarisation.", "No total e here reaches 0.1 C/m², and two programs' values can differ by 0.02 C/m², so e and the figures that follow from it are rough.", "For comparison, the crystal was relaxed again and calculated wholly in PBEsol, with a U of 4.38 eV on Mo. Its volume there is 1.1% smaller. Its gap on the k-mesh is then 1.72 eV. That gives a largest longitudinal e of 0.05 C/m² and d of 0.9 pC/N. That relaxation, and any run in PBEsol with phonons or Berry phases, count in this record's times, but not in its values."]}, "run_times": {"this_property": ["r²SCAN+U finite-difference Γ-point phonons with their ground state (18 atoms, 72 k-points, spin-polarised): 7.8 min on 16 vCPUs (Intel Xeon).", "r²SCAN+U single point with Berry-phase polarisation, 37 runs (18 atoms, 6×6×6 k-mesh, spin-polarised): 12 s to 3.0 min each on 16 vCPUs, summing to 47 min.", "HSE06 single point (18 atoms, 18 k-points, spin-polarised): 3.8 min on 16 vCPUs (Intel Xeon).", "HSE06 DFPT permittivity and Born charges with their ground state (18 atoms, 18 k-points, further k-points of its own for the field's response, spin-polarised): 5.5 min on 32 vCPUs (Intel Xeon).", "PBEsol+U single point, 4 runs (18 atoms, spin-polarised): from 9 s (24 k-points, light settings) to 18 s (36 k-points) on 4 vCPUs (AMD EPYC), summing to 52 s.", "PBEsol+U single point (18 atoms, 147 k-points, spin-polarised): 15 s on 16 vCPUs (AMD EPYC).", "PBEsol+U search for the lowest filling of the orbitals, 2 runs (18 atoms, 12 k-points, spin-polarised, light settings): 8 to 43 s each on 4 vCPUs (AMD EPYC).", "PBEsol+U relaxation (18 atoms, 36 k-points, spin-polarised, 5 steps): 11 s on 16 vCPUs (AMD EPYC).", "PBEsol+U single point with band energies, 3 runs (18 atoms, 147 k-points, spin-polarised): from 23 s (bands at 34 k-points) to 40 s (bands at 110 k-points) on 16 vCPUs (AMD EPYC), summing to 92 s.", "PBEsol+U DFPT Γ-point phonons, permittivity and Born charges with their ground state (18 atoms, 72 k-points, further k-points of its own for the field's response, spin-polarised): 1.9 min on 16 vCPUs (Intel Xeon).", "PBEsol+U single point with Berry-phase polarisation, 9 runs (18 atoms, 150 k-points, spin-polarised): 7 to 41 s each on 16 vCPUs, summing to 3.3 min.", "Together these used 21 vCPU-hours."]}}